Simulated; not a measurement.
{"formula": "CoSiF6", "space_group": "R-3", "property": "magnetic ordering temperature, exchange couplings and magnons", "method": {"name": "r²SCAN+U (U = 2.3 eV on Co) fit to collinear orders' energies, with a classical Monte Carlo", "program": "The DFT code and UppASD 6.0.2", "known_error": "On oxides and fluorides with a U it was mostly too low, and came within a quarter of the measured ordering temperature for 7 of 9 in our first test but only 1 of 11 in a second, where it gave 0.1 to 2 times the measured one, and it was far too high for a ferromagnetic iodide."}, "notes": ["These values belong to the calculated collinear order, which may well not be the real one, and another order would have others.", "The couplings are from the energies of collinear orders, with the relaxed crystal held. 20 runs were made, in cells of up to 32 atoms. The k-meshes have 25 to 60 points.", "The magnons are from linear spin-wave theory without anisotropy.", "The Curie–Weiss temperature is much rougher than an ordering temperature, and can have the wrong sign where couplings compete.", "A coupling's neighbours are the number of such pairs that an atom of its first site has, on average.", "With the same couplings, quantum spins S would have mean-field and Curie–Weiss temperatures (S + 1)/S times as large as these classical ones.", "With a U the couplings and magnons may still be too strong. Classical spins order too low, which can hide that in the temperature.", "The remaining notes are on the crystal's structure and ground state.", "In our tests on five chlorides and bromides, the gap in r²SCAN with a U was up to 1.5 eV too narrow. We have tested no fluoride, whose gap may be several eV too narrow.", "r²SCAN+U can choose the wrong magnetic order, or give one to a crystal that really has none."], "caution": "The crystal's structure or ground state is in some doubt; see the notes after the results.", "structure": {"cell": {"a": 4.904, "c": 12.834}, "sites": [["Co", "3a", 0, 0, 0], ["Si", "3b", 0, 0, 0.5], ["F", "18f", 0.0376, 0.4009, 0.2427]], "relaxed_in": "r²SCAN+U (U = 2.3 eV on Co)", "starting_structure": "a calculated one from the Alexandria database"}, "values": {"neel_temperature_K": 1.6, "mean_field_temperature_K": 2.1, "curie_weiss_temperature_K": -1.5, "model_keeps_the_order": true, "magnon_bandwidth_meV": 0.38, "fastest_magnon_speed_km_per_s": 0.2, "slowest_magnon_speed_km_per_s": 0.11, "mean_spins_with_what_they_induce_μB": {"Co": 3.0}, "chief_couplings": [{"pair": "Co–Co", "distance_Å": 4.9, "neighbours": 6, "spins": "parallel", "J_meV": 0.01}, {"pair": "Co–Co", "distance_Å": 5.13, "neighbours": 6, "spins": "opposed", "J_meV": -0.08}, {"pair": "Co–Co", "distance_Å": 7.1, "neighbours": 6, "spins": "opposed", "J_meV": 0.0}]}, "ground_state": {"method": "r²SCAN+U", "program": "dft", "energy_above_hull_meV_per_atom": 0, "magnetic_order": "antiferromagnetic", "kind_of_order_is_decided_in_this_method": false}, "notes_on_the_results": {"notes": ["They are fitted to E = −Σ J e·e over pairs of unit vectors, so a positive J favours parallel spins. There are 7 couplings, out to 9.0 Å, which take in those of longer bonds. Of the couplings, 4 are too small to tell from none, and taken as none. The fit misses the energies by 0.00 meV per spin, where those energies span 0.47 meV per spin.", "All of one atom's couplings add up to: Co +0.54 meV. In such a sum each counts as positive where it favours this order. In the model, parallel spins lie 0.47 meV per spin above this order, with the structure held.", "In the model this order is stable against every small turn, so no spiral, canting or other order lies lower.", "The remaining notes are on the crystal's structure and ground state.", "The magnetic order is undecided, since the lowest states are too close to rank with confidence."]}, "run_times": {"this_property": ["r²SCAN+U single point, 4 runs (spin-polarised): from 10 s (16 atoms, 50 k-points) to 18 s (32 atoms, 25 k-points) on 4 vCPUs (AMD EPYC), summing to 55 s.", "r²SCAN+U single point, 16 runs (spin-polarised): from 7 s (16 atoms, 60 k-points) to 18 s (32 atoms, 32 k-points) on 16 vCPUs (AMD EPYC), summing to 3.3 min.", "UppASD, classical Heisenberg Monte Carlo temperature scan with the model's ground state and spin waves (2 spins and 18 couplings per cell, supercells of some thousands of spins): 20 s on 16 vCPUs (AMD EPYC).", "Together these used 62 vCPU-minutes."]}}